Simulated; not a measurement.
{"fragment": "N", "formula": "N", "covered_by": "(MeCp)*, 3 in the cell, or 1.9 a nm²", "abbreviations": {"MeCp": "methylcyclopentadienyl, C6H7"}, "face": "Ir(111)", "about": "Part of a network of reactions for the thermal atomic layer deposition of Ir on itself. The slab was cut from the crystal at rev-vdW-DF2's lattice (a = 3.859 Å), and is 11.1 Å thick, with its lowest 67% of atoms held. In rev-vdW-DF2's tests of this slab with Cl, CO and an adatom, a finer k-mesh than the energies' moved an energy of adsorption by up to 0.02 eV (1.0%), a wider cell (where the site was the same) by 0.05 eV (2.3%), and more held layers by 0.06 eV (2.9%), where the percentages are of those energies' mean size.", "method": "Plane-wave PAW DFT in our DFT code. rev-vdW-DF2 made the structures and vibrations, from starts that learned potentials proposed, and r²SCAN+rVV10, optB88-vdW and RPBE are single points on those structures. optB88-vdW is close kin to rev-vdW-DF2, so their agreement shows little. RPBE has no dispersion, so it binds large fragments too weakly, to the slab and to each other. A star marks what is adsorbed. Energies are electronic, with no zero-point energy unless they say so. PET-MAD ran with D3 dispersion. The slab is Ir150, with its lowest 100 atoms held, in a cell of 1.61 nm² by 27.5 Å, with a dipole correction. Its k-mesh is 2×2 shifted for structures and 3×3 shifted for energies, which are extrapolated from a Gaussian smearing of 0.2 eV. Each energy had a search for lower electronic states. rev-vdW-DF2's also tested for a magnet, and the other methods have spin only where it found one. In a bond or a structure the slab's atoms are marked (s) and the layer's (l), and z is from the slab's highest atom under the layer alone. Atoms count as bonded within 1.22 times the sum of their covalent radii plus 0.1 Å, and hollows of different stacking aren't told apart. Wavenumbers are with the slab held still, so by the reduced mass the stretch of a bond to one of its atoms is too low, by up to about half where that atom is much the lighter. The layer is held still too, so the stretch of a heavy atom's bond to one of its light atoms can be several times too low. The layer's copies are spectators, and whatever the equation names is added to them. Every structure has that same count, which stay whole on the slab but are arranged anew, and its energy is taken against the layer alone, as its own search arranged it, which needn't be the lowest way. What is added can squeeze the spectators into the rest of a small cell, which can cost more than on a wide face at this coverage. Only a metal atom that is added, bare or in a complex, may bond to spectators, and not if one of its ligands is their like. Any other bond to one counts as another species, and so as another step. Whether such a layer would form, or last at a process's temperature, isn't tested here.", "the_layer_alone_in_rev-vdW-DF2": {"copies_by_their_bonds": {"C to 1 Ir (×5)": 3}}, "known_errors": ["Against 9 binding energies of H, O and small molecules on Ru, Rh and Ir, derived from measurements, the mean absolute error was 0.33 eV (29% of the mean size) in rev-vdW-DF2, 0.49 (43%) in r²SCAN+rVV10, 0.33 (29%) in optB88-vdW and 0.29 (25%) in RPBE. In rev-vdW-DF2, all of them were too strong. RPBE's error is mostly that of NH₃ and two alkanes, which it binds too weakly or not at all. In rev-vdW-DF2, 7 differences between them of over 0.2 eV (0.61 on average) were 25% off, and 100% had the right sign. So rev-vdW-DF2 missed our pass mark (0.2 eV and 25%, with differences under 50% off and 85% right in sign). Trends between faces are barely tested. No measured case had a halogen, a precursor or a large ligand, or was on Mo or a compound.", "That check is of clean faces. Among spectators only two values were checked, water's binding among O on Ru and CO's barrier to burning among O on Rh (with 0.44 of a layer, against the measured 0.5), and the mean absolute error was 0.18 eV (20% of the mean size) in rev-vdW-DF2, 0.33 (37%) in r²SCAN+rVV10, 0.18 (21%) in optB88-vdW and 0.27 (30%) in RPBE. These are too few for a pass.", "A lower arrangement may exist. A fragment that is no step's reactant has seldom had such a start.", "Of 161 random states and tops on covered faces, a search twice as long from another seed found one lower by over 0.1 eV for 29 (18%), by 1.12 eV at most, and only a higher one for 25. It found one for 1 of the 2 that had none.", "In 14 random cases with no spin in the narrower cells, VASP's r²SCAN+rVV10 gave the saddles' heights over their two ends within 0.008 eV of this program's on average (1.0% of their mean size), and 0.04 eV at worst."], "search": "The learned potential PET-MAD relaxed 73 starts, and then 32 changes to the lowest. Some were set aside, as a spectator broke up (9 starts); it bonded to a spectator (1 start). Another learned potential relaxed the lowest again. DFT relaxed 4 of the proposed structures.", "reaction": "NH3(g) → N* + 1.5 H2(g)", "its_energy_eV": {"covered": {"rev-vdW-DF2": 0.57, "r²SCAN+rVV10": 0.61, "optB88-vdW": 0.58, "RPBE": 1.02, "range": "0.45 eV, 65% of their mean size (0.04 eV without RPBE)", "signs": "agree"}, "clean": {"rev-vdW-DF2": 0.49, "r²SCAN+rVV10": 0.52, "optB88-vdW": 0.51, "RPBE": 0.91}}, "rise_from_the_clean_face_eV": {"rev-vdW-DF2": 0.08, "r²SCAN+rVV10": 0.09, "optB88-vdW": 0.06, "RPBE": 0.11, "range": "0.05 eV, of values near zero (0.03 eV without RPBE)", "signs": "agree"}, "in_rev-vdW-DF2": {"bonded": "N to 3 Ir", "bonded_on_the_clean_face": "N to 3 Ir", "bonds_to_the_slab_Å": {"N1–Ir(s)": [1.96, 1.96, 1.96]}, "bader_charge_e": -0.79, "work_function_eV": {"the_layer_alone": 4.01, "with_it": 4.04}, "wavenumbers_cm-1": "452 461 536", "to_the_nearest_spectators_Å": ["N1–H(l) 3.12", "N1–H(l) 3.14", "N1–H(l) 3.26"], "structure_Å": "N1 0.00 0.00 0.96; Ir(s) -1.42 -0.78 -0.15; Ir(s) 1.44 -0.78 -0.13; Ir(s) 0.01 1.62 -0.16; H(l) -1.09 -2.51 2.46; H(l) -0.68 2.70 2.42; H(l) -2.61 -0.60 2.83"}, "notes": ["Some of the clean face's values are from a cell of another width."], "run_times": ["a search for a fragment's layers with the learned potential PET-MAD (241 atoms): 2,875 s on 16 vCPUs (AMD EPYC).", "anneals by molecular dynamics, and relaxations with a learned potential, and not DFT (189 atoms): 151 s on one shared H100.", "relaxations with a learned potential, and not DFT, 2 runs (189 to 190 atoms): 1 to 2 s each on one shared H100.", "rev-vdW-DF2 relaxation of a slab in our DFT code, 9 runs (189 to 190 atoms): 208 to 573 s each on 16 vCPUs (AMD EPYC, Intel Xeon).", "a run of our DFT code that needed more memory, 3 runs (189 to 190 atoms): 253 to 425 s each on 16 vCPUs (AMD EPYC).", "rev-vdW-DF2 single point on a slab in our DFT code, with a search for lower electronic states, 3 runs (189 to 190 atoms): 780 to 916 s each on 32 vCPUs (AMD EPYC).", "a search for a fragment's poses with the learned potential PET-MAD (151 atoms): 72 s on 16 vCPUs (AMD EPYC).", "a search for a fragment's poses among spectators with the learned potential PET-MAD (190 atoms): 494 s on 16 vCPUs (AMD EPYC).", "r²SCAN+rVV10 single point on a slab in our DFT code, with a search for lower electronic states, 2 runs (189 to 190 atoms): 792 to 2,372 s each on 16 vCPUs (AMD EPYC, Intel Xeon).", "optB88-vdW single point on a slab in our DFT code, with a search for lower electronic states, 2 runs (189 to 190 atoms): 238 to 305 s each on 16 vCPUs (AMD EPYC, Intel Xeon).", "RPBE single point on a slab in our DFT code, with a search for lower electronic states, 2 runs (189 to 190 atoms): 196 to 256 s each on 16 vCPUs (AMD EPYC).", "rev-vdW-DF2 single point on a slab in our DFT code, with a search for lower electronic states (189 atoms): 169 s on 16 vCPUs (AMD EPYC).", "rev-vdW-DF2 force constants of an adsorbate by finite differences in our DFT code (190 atoms): 468 s on 16 vCPUs (AMD EPYC)."]}